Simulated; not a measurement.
{"material": "amorphous SiO₂/largely crystalline HfO₂ with an oxide layer of 75% Y and 25% Sr", "family": "dipole layers between amorphous silica and largely crystalline hafnia", "design": {"dopant": "Sr", "codopant": "Y", "share": 75}, "added_cations_1e14_per_cm2": {"Sr": 1.81, "Y": 5.44}, "method": "Learned potentials made this structure. NEP89 quenched the two films, and PET-MAD relaxed them, and then, with every mass set to 25 u, melted the middle of the stack at 5000 K, held it at 3200 K for 4.5 ps, cooled it to 1400 K in 9 ps and then to 100 K, and relaxed it. r²SCAN at 500 eV (PAW, Γ point, dipole correction) then relaxed it for up to 12 steps, towards 0.12 eV/Å. Atoms tagged 0 stayed where the potentials put them, and those tagged 2 moved as one body. The undoped stacks' and crystalline oxides' values were calculated beforehand in the DFT code, with the same PAW files. A threshold shift is the vacuum step of a blank, which is the same stack with a layer of HfO₂, less this stack's.", "check_against_measurements": "This method missed its check: for six elements, differences between mean shifts were 0.32 V off, where 0.25 was allowed and predicting no change gives 0.44. That supports a large change's direction, and not its size. The other quantities are unchecked. Measured with Sr alone, in other stacks: the most negative of five caps of unknown dose (Kirsch et al., Applied Physics Letters, 2008), whose shifts were 0.25 to 0.6 V in size (Sivasubramani et al., VLSI Symposium 2007). Measured with Y alone, in other stacks: −0.14 V for 0.1 nm of its oxide, and −0.22 V for 0.7 nm (Zheng et al., IEEE Transactions on Electron Devices, 2022).", "limits": "There is no silicon channel, gate metal or fixed charge, and the layer was put at the interface by hand. The potentials have no explicit long-range electrostatics. PET-MAD's energies favour large dipoles more than r²SCAN's do, so it probably exaggerates differences between layers. The slab's free faces can set its gap. The melt's height is fixed by an assumed volume for each oxide, which the added thickness mostly repeats.", "note": "This is one small glass. Its step scatters from glass to glass by 0.6 to 1.2 V, depending on the layer, so only the mean of many is a prediction. A state's shares are as the DFT code divides it among the atoms, and another division would give other shares.", "zero_of_the_shifts": "The blank only adds HfO₂ to HfO₂, which should shift nothing, yet its vacuum step lies 0.26 ± 0.05 V from that of the stack with no layer, for an unknown cause. So the zero of these shifts is unsure by about that much, and those from the blank were mostly more negative than the measured ones.", "threshold_shift_of_all_cells_V": {"mean": -0.587, "standard_error": 0.08, "cells": 128, "mean_from_the_stack_with_no_layer": -0.322}, "r2SCAN": {"vacuum_step_hafnia_less_silica_eV": -0.859, "slab_gap_eV": 4.433, "highest_filled_state_shares": {"O": 0.95, "Si": 0.0, "Hf": 0.02, "Y": 0.02, "Sr": 0.01}, "lowest_empty_state_shares": {"O": 0.61, "Si": 0.03, "Hf": 0.23, "Y": 0.1, "Sr": 0.02}, "threshold_shift_V": -0.785, "largest_force_left_eV_per_angstrom": 0.055, "dopants": {"Sr": {"effective_coordination_number": 6.09, "oxygen_bond_angstrom": 2.564, "share_of_its_oxygens_on_Si": 0.29, "share_of_its_oxygens_on_Hf": 0.71}, "Y": {"effective_coordination_number": 4.95, "oxygen_bond_angstrom": 2.233, "share_of_its_oxygens_on_Si": 0.42, "share_of_its_oxygens_on_Hf": 0.61}}, "Si_O_Si_bridges": 43, "oxygens_on_one_Si": 10, "O_O_bonds": 0}, "structure_from_the_learned_potentials": {"cell_angstrom": [10.5, 10.5, 29.0], "elements": "O Si Si O O Si Si O O Si O O Si O O O O O Si O O O O O O O O O Si O O Si O O O Si Si O O O Si O O O Si O O Si O O Si Si Si O Si O O O O Si O O Si Si Si O Si Si O O O O O O Hf O Hf Hf O O O O Hf Hf O Hf O O O O O O Hf Hf O O Hf Hf O O Hf O O Hf Hf O O O O Hf Hf O O Hf O O Hf O O O O O Hf O O Hf O Hf O Hf O O O O Hf O O O Hf O O O O Hf Y O O Sr O O Y O O O Sr O Y O Y O Y O Y", "tags": "0111010000010110100011110101010100000000111101111010001110010101110110011122112221212211122212112211221222211112112111221212121112222212112211211111111111111111111", "positions_angstrom": [[0.079, 10.281, 7.552], [8.689, 3.615, 11.333], [5.333, 5.511, 10.387], [0.969, 3.366, 9.691], [1.404, 2.57, 7.348], [6.906, 3.267, 8.994], [5.028, 10.358, 6.916], [2.867, 2.865, 5.238], [10.083, 4.404, 7.572], [9.795, 4.608, 5.96], [2.537, 8.238, 8.32], [8.322, 3.234, 9.784], [1.362, 2.436, 5.727], [8.8, 7.52, 11.242], [3.81, 1.075, 10.095], [9.0, 10.304, 5.393], [5.765, 6.933, 10.905], [5.268, 10.115, 8.495], [1.043, 3.939, 8.148], [8.203, 4.44, 5.609], [8.638, 9.422, 9.494], [5.03, 4.548, 11.698], [9.303, 5.651, 17.93], [0.521, 8.732, 10.118], [4.459, 1.349, 6.613], [1.515, 1.163, 11.294], [0.972, 0.906, 5.336], [2.88, 7.588, 11.792], [0.024, 10.211, 5.915], [2.308, 4.918, 11.983], [4.045, 9.175, 6.383], [3.137, 1.175, 11.546], [6.815, 3.069, 7.392], [0.403, 8.743, 5.393], [2.076, 5.134, 7.753], [9.358, 0.05, 8.604], [3.682, 5.298, 7.975], [0.218, 3.483, 5.2], [10.279, 6.094, 5.51], [7.656, 1.917, 5.273], [1.861, 6.388, 11.471], [0.526, 6.812, 12.411], [9.426, 5.049, 11.298], [3.46, 2.544, 12.328], [0.621, 7.326, 6.133], [3.923, 5.46, 9.558], [7.55, 3.482, 12.433], [5.346, 0.609, 9.794], [5.99, 10.349, 11.046], [2.228, 7.192, 5.923], [9.477, 8.908, 10.792], [4.264, 2.882, 6.084], [7.805, 0.562, 6.138], [8.265, 0.832, 7.683], [0.392, 2.072, 10.525], [6.088, 2.017, 9.571], [6.343, 4.732, 9.395], [6.435, 10.212, 6.134], [4.238, 3.925, 7.341], [9.049, 5.947, 15.18], [4.31, 6.599, 7.222], [1.345, 6.382, 9.933], [3.308, 7.849, 6.932], [3.656, 4.132, 12.481], [1.157, 7.7, 8.993], [10.054, 1.07, 9.617], [7.058, 3.302, 5.821], [9.436, 6.374, 12.178], [8.624, 6.133, 13.56], [5.545, 3.432, 5.205], [0.199, 7.421, 7.718], [9.883, 2.545, 11.71], [1.538, 7.674, 19.234], [7.208, 4.248, 19.015], [4.187, 3.771, 22.274], [0.305, 3.774, 23.749], [5.696, 8.967, 19.418], [3.231, 6.963, 18.481], [5.603, 5.526, 21.792], [3.073, 5.521, 21.986], [2.747, 0.27, 23.797], [7.483, 0.037, 15.695], [6.851, 2.02, 23.375], [3.461, 3.757, 18.073], [8.324, 5.521, 21.987], [6.852, 9.019, 23.375], [2.244, 5.208, 18.82], [9.611, 8.97, 17.974], [5.964, 2.432, 14.536], [7.996, 7.269, 23.799], [5.556, 3.774, 23.747], [5.6, 2.024, 21.789], [5.852, 1.244, 16.005], [1.602, 9.018, 23.376], [4.532, 3.85, 20.09], [8.425, 7.294, 15.893], [1.602, 5.52, 23.377], [4.188, 7.271, 22.276], [9.75, 9.822, 12.071], [2.159, 10.48, 16.888], [1.602, 2.02, 23.375], [0.306, 0.274, 23.748], [2.694, 4.031, 16.351], [9.439, 3.771, 22.275], [9.438, 7.272, 22.275], [0.305, 7.275, 23.751], [0.351, 2.025, 21.791], [1.55, 0.106, 19.708], [9.571, 0.37, 20.073], [8.475, 3.792, 17.569], [5.799, 5.47, 19.717], [3.074, 9.02, 21.987], [2.028, 8.674, 14.406], [3.116, 9.1, 15.956], [7.997, 0.269, 23.797], [2.17, 2.386, 18.888], [8.325, 7.431, 18.118], [3.953, 4.624, 13.964], [2.746, 7.268, 23.799], [3.073, 2.022, 21.986], [4.422, 7.202, 20.123], [8.324, 9.021, 21.987], [6.625, 8.406, 15.287], [2.748, 3.77, 23.8], [9.532, 7.398, 20.109], [9.437, 0.272, 22.274], [4.473, 0.152, 20.092], [3.134, 0.502, 18.563], [6.938, 7.209, 19.613], [4.187, 0.271, 22.274], [5.555, 0.275, 23.747], [0.353, 5.525, 21.792], [8.324, 2.022, 21.985], [5.555, 7.274, 23.75], [0.22, 9.076, 19.695], [0.352, 9.024, 21.791], [9.896, 3.695, 20.122], [4.495, 1.837, 17.59], [6.852, 5.52, 23.376], [5.602, 9.024, 21.792], [4.715, 5.498, 18.018], [7.212, 2.214, 17.211], [7.998, 3.77, 23.799], [0.341, 1.956, 19.659], [2.253, 5.617, 15.118], [8.104, 4.648, 15.664], [6.711, 9.125, 13.429], [6.212, 2.018, 19.582], [7.014, 10.353, 19.017], [0.105, 5.668, 15.256], [0.311, 5.647, 19.583], [3.409, 10.328, 12.383], [4.005, 9.006, 18.142], [2.906, 7.163, 16.504], [7.627, 0.761, 12.882], [6.616, 8.318, 17.412], [5.138, 8.599, 12.102], [9.778, 2.236, 17.898], [6.306, 4.604, 13.997], [5.81, 6.77, 14.59], [8.543, 0.356, 17.594], [4.922, 9.85, 15.508], [1.472, 9.257, 12.502]]}, "structure_after_r2SCAN": {"cell_angstrom": [10.5, 10.5, 29.0], "elements": "O Si Si O O Si Si O O Si O O Si O O O O O Si O O O O O O O O O Si O O Si O O O Si Si O O O Si O O O Si O O Si O O Si Si Si O Si O O O O Si O O Si Si Si O Si Si O O O O O O Hf O Hf Hf O O O O Hf Hf O Hf O O O O O O Hf Hf O O Hf Hf O O Hf O O Hf Hf O O O O Hf Hf O O Hf O O Hf O O O O O Hf O O Hf O Hf O Hf O O O O Hf O O O Hf O O O O Hf Y O O Sr O O Y O O O Sr O Y O Y O Y O Y", "tags": "0111010000010110100011110101010100000000111101111010001110010101110110011122112221212211122212112211221222211112112111221212121112222212112211211111111111111111111", "positions_angstrom": [[0.079, 10.281, 7.552], [8.68, 3.613, 11.332], [5.329, 5.526, 10.378], [0.969, 3.374, 9.69], [1.404, 2.57, 7.348], [6.904, 3.27, 8.996], [5.028, 10.358, 6.916], [2.867, 2.865, 5.238], [10.083, 4.404, 7.572], [9.795, 4.608, 5.96], [2.537, 8.238, 8.32], [8.322, 3.238, 9.779], [1.362, 2.436, 5.727], [8.792, 7.527, 11.254], [3.799, 1.087, 10.054], [9.0, 10.304, 5.393], [5.752, 6.961, 10.86], [5.268, 10.115, 8.495], [1.043, 3.939, 8.148], [8.203, 4.44, 5.609], [8.636, 9.416, 9.482], [5.024, 4.59, 11.707], [9.222, 5.624, 17.912], [0.509, 8.732, 10.112], [4.459, 1.349, 6.613], [1.507, 1.175, 11.272], [0.972, 0.906, 5.336], [2.86, 7.61, 11.791], [0.024, 10.211, 5.915], [2.308, 4.941, 11.993], [4.045, 9.175, 6.383], [3.13, 1.188, 11.507], [6.815, 3.069, 7.392], [0.403, 8.743, 5.393], [2.076, 5.134, 7.753], [9.358, 0.05, 8.604], [3.682, 5.298, 7.975], [0.218, 3.483, 5.2], [10.279, 6.094, 5.51], [7.656, 1.917, 5.273], [1.847, 6.407, 11.483], [0.51, 6.81, 12.416], [9.402, 5.054, 11.295], [3.461, 2.562, 12.272], [0.621, 7.326, 6.133], [3.916, 5.454, 9.556], [7.535, 3.473, 12.423], [5.342, 0.615, 9.787], [5.968, 10.357, 11.045], [2.228, 7.192, 5.923], [9.463, 8.911, 10.789], [4.264, 2.882, 6.084], [7.805, 0.562, 6.138], [8.265, 0.832, 7.683], [0.38, 2.083, 10.516], [6.088, 2.018, 9.563], [6.339, 4.732, 9.397], [6.435, 10.212, 6.134], [4.238, 3.925, 7.341], [9.008, 5.919, 15.183], [4.31, 6.599, 7.222], [1.343, 6.386, 9.938], [3.308, 7.849, 6.932], [3.652, 4.141, 12.472], [1.155, 7.699, 8.995], [10.042, 1.082, 9.61], [7.058, 3.302, 5.821], [9.425, 6.373, 12.184], [8.609, 6.128, 13.561], [5.545, 3.432, 5.205], [0.199, 7.421, 7.718], [9.884, 2.559, 11.706], [1.44, 7.641, 19.194], [7.114, 4.228, 18.99], [4.097, 3.738, 22.252], [0.215, 3.741, 23.727], [5.599, 8.929, 19.395], [3.133, 6.93, 18.435], [5.512, 5.493, 21.77], [2.983, 5.488, 21.964], [2.657, 0.237, 23.775], [7.429, 0.002, 15.687], [6.761, 1.987, 23.353], [3.384, 3.716, 18.081], [8.234, 5.488, 21.965], [6.762, 8.987, 23.353], [2.15, 5.176, 18.78], [9.528, 8.939, 17.957], [5.944, 2.372, 14.532], [7.906, 7.236, 23.777], [5.466, 3.741, 23.725], [5.51, 1.991, 21.767], [5.79, 1.198, 16.009], [1.512, 8.986, 23.354], [4.448, 3.817, 20.065], [8.388, 7.27, 15.886], [1.511, 5.487, 23.355], [4.098, 7.238, 22.254], [9.732, 9.843, 12.054], [2.105, 10.473, 16.862], [1.511, 1.987, 23.353], [0.216, 0.241, 23.726], [2.622, 3.937, 16.343], [9.349, 3.738, 22.253], [9.348, 7.24, 22.253], [0.215, 7.242, 23.729], [0.261, 1.992, 21.769], [1.455, 0.069, 19.667], [9.478, 0.341, 20.037], [8.407, 3.76, 17.575], [5.704, 5.451, 19.698], [2.984, 8.987, 21.965], [1.957, 8.777, 14.384], [3.06, 9.084, 15.944], [7.907, 0.237, 23.775], [2.101, 2.351, 18.904], [8.248, 7.404, 18.114], [3.944, 4.573, 13.973], [2.656, 7.235, 23.777], [2.983, 1.99, 21.964], [4.317, 7.169, 20.091], [8.233, 8.989, 21.965], [6.586, 8.364, 15.273], [2.657, 3.737, 23.778], [9.433, 7.368, 20.082], [9.347, 0.239, 22.252], [4.392, 0.114, 20.068], [3.052, 0.475, 18.549], [6.844, 7.181, 19.602], [4.097, 0.239, 22.252], [5.465, 0.242, 23.726], [0.262, 5.492, 21.77], [8.234, 1.989, 21.963], [5.465, 7.241, 23.728], [0.133, 9.041, 19.676], [0.262, 8.991, 21.769], [9.793, 3.663, 20.09], [4.433, 1.806, 17.588], [6.762, 5.487, 23.354], [5.512, 8.991, 21.77], [4.627, 5.469, 17.994], [7.151, 2.188, 17.193], [7.907, 3.737, 23.777], [0.26, 1.922, 19.647], [2.206, 5.519, 15.126], [8.057, 4.62, 15.651], [6.681, 9.105, 13.42], [6.139, 1.983, 19.571], [6.916, 10.31, 18.972], [0.062, 5.629, 15.259], [0.228, 5.614, 19.566], [3.401, 10.345, 12.345], [3.925, 8.968, 18.106], [2.819, 7.132, 16.451], [7.574, 0.766, 12.949], [6.537, 8.265, 17.388], [5.114, 8.602, 12.086], [9.715, 2.21, 17.877], [6.281, 4.565, 14.0], [5.797, 6.726, 14.561], [8.485, 0.332, 17.587], [4.875, 9.807, 15.488], [1.451, 9.3, 12.477]]}, "run_times": ["melt and quench of 2 cells with the learned potential PET-MAD, 64 runs (163 atoms): 2,223 to 6,086 s each on 4 vCPUs (AMD EPYC, Intel Xeon).", "r²SCAN relaxation, 128 runs (163 atoms): 107 to 1,267 s each on 16 vCPUs (AMD EPYC, Intel Xeon).", "HSE06 single point, 4 runs (163 atoms): 440 to 743 s each on 16 vCPUs (AMD EPYC)."]}